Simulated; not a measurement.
{"material": "LaPb₃ on c-BN(001)", "family": "contacts to nitride semiconductors", "design": {"semiconductor": "c-BN", "face": "(001)", "contact": "LaPb3"}, "name": "LaPb₃ on c-BN(001)", "semiconductor": "c-BN", "semiconductor_face": "(001)", "contact": "LaPb3", "contact_structure": "relaxed from COD 1538830", "contact_space_group": "Pm-3m", "spin": "none, so any magnetic order is left out", "terminating_element": null, "segregated_element": null, "method": "Periodic cells of alternating semiconductor and contact, each with two interfaces and its own orientation of the contact, which takes the strain. The learned potential PET-MAD chose each cell's endings and arrangement. Our DFT code then relaxed all but the semiconductor's middle in r²SCAN (PAW, 480 eV). A barrier joins r²SCAN's Fermi level to the bulk's HSE06 band edges through the electrostatic potential in that middle, with spin–orbit coupling in the valence edge. It and the interface energy are means of the cell's two interfaces. The interface energy is against the bulk semiconductor and the strained contact, whose strain energy is the learned potential's, at the chemical potentials given, which are in the middle of any range that is left free, and against the pure element for any added atoms. That with no reservoir has each cell at the potentials that favour it least, of those that the two crystals allow. A relaxation has settled once its forces are under 0.12 eV/Å and the next step promises under 0.03 eV, or once they are under 0.35 eV/Å and two steps have gained under 0.03 eV.", "check_against_measurements": {"summary": "This method failed its comparison with measurements on such contacts. Against published electron barriers of 13 contacts on GaN and AlN, it was 1.16 eV off (root mean square), though studies of n-type and p-type layers differ by more than that among themselves. Within one study, the difference between two contacts was 1.00 eV off, which is worse than the 0.42 eV of predicting none. AlGaN₂, BN, most compounds and interface energies are unchecked. That comparison came before the search was made to favour stoichiometric faces, and a rerun of most of its cases was still worse than predicting none. The calculated gaps of GaN and AlN are 3.15 and 5.61 eV, against a measured 3.43 (Liu et al., MRS Proceedings) and 6.02 (Physical Review B 82, 075208, 2010). So these values are this method's, and aren't known to be a real contact's.", "properties": {}}, "notes": ["with one cell, the barrier is that of the arrangement found, and another search could give a different one", "every interface is clean and at 0 K; the search lets the outer 3 to 4 Å of each crystal mix, which for a reactive metal can take up most or all of the contact, as that may be only 11 Å thick", "the search is short and can miss the lowest arrangement, and the barriers have no image lowering or band bending", "the k-mesh is shifted to leave out the zone's centre, so states at a band's very edge aren't sampled; a negative barrier means that the Fermi level lies in the band, and its size is rough", "VASP supplied the band edges' small steps from the k-mesh to the true extrema, and the spin–orbit shift", "in choosing the cells, any more or less N than a stoichiometric face has was priced at whichever end of the semiconductor's range of chemical potentials favours it least"], "electron_barrier_eV": 4.28, "hole_barrier_eV": 1.5, "hse06_band_gap_eV": 5.78, "interface_energy_J_per_m2": 3.2, "interface_energy_with_no_reservoir_J_per_m2": 3.43, "values_are": "means over the cells", "cells_without_a_result": 0, "barrier_standard_error_eV": 0.27, "barrier_standard_error_is": "from the 0.27 eV by which such a contact's cells usually scatter", "chemical_potentials_against_the_elements_eV": {"B": -1.32, "N": -1.32, "La": -1.1, "Pb": -0.37}, "cells": [{"contact_face": "(100)", "contact_strains_percent": [3.3, 3.3], "area_angstrom2": 26.1, "formula": "B40La4N40Pb10", "electron_barrier_eV": 4.28, "hole_barrier_eV": 1.5, "interface_energy_J_per_m2": 3.2, "k_mesh": [6, 6, 1], "largest_force_eV_per_angstrom": 0.263, "relaxation_settled": true, "thickest_mixed_layer_angstrom": 0.0, "contact_atoms": 14, "contact_atoms_over_3.6_angstrom_from_the_semiconductors": 10, "structure_from_the_learned_potential": {"lattice_angstrom": [[5.11, 0.0, 0.0], [0.0, 5.11, 0.0], [-1.266, 1.274, 35.675]], "species": ["Pb", "Pb", "Pb", "La", "B", "B", "N", "N", "N", "N", "B", "B", "B", "B", "N", "N", "N", "N", "B", "B", "B", "B", "N", "N", "N", "N", "B", "B", "B", "B", "N", "N", "N", "N", "B", "B", "B", "B", "N", "N", "N", "N", "B", "B", "B", "B", "N", "N", "N", "N", "B", "B", "B", "B", "N", "N", "N", "N", "B", "B", "B", "B", "N", "N", "N", "N", "B", "B", "B", "B", "N", "N", "N", "N", "B", "B", "B", "B", "N", "N", "N", "N", "B", "B", "La", "Pb", "Pb", "Pb", "La", "Pb", "Pb", "Pb", "La", "Pb"], "cartesian_positions_angstrom": [[2.547, 3.849, -13.049], [5.099, 1.294, -12.978], [5.102, 3.849, -11.039], [2.554, 1.274, -9.824], [3.453, 3.833, -8.768], [1.652, 3.831, -8.766], [1.293, 5.072, -8.113], [3.813, 2.594, -8.113], [3.814, 5.072, -8.112], [1.295, 2.592, -8.111], [-0.001, 0.004, -7.279], [0.0, 2.545, -7.281], [2.554, 0.018, -7.186], [2.556, 2.54, -7.187], [5.109, 1.276, -6.343], [5.111, 3.829, -6.317], [2.553, 1.28, -6.291], [2.556, 3.834, -6.279], [1.265, 1.278, -5.418], [3.844, 1.278, -5.418], [3.845, 3.831, -5.41], [1.268, 3.833, -5.411], [1.27, 2.552, -4.511], [1.27, 0.004, -4.51], [3.838, 2.551, -4.51], [3.836, 0.003, -4.512], [2.554, 2.552, -3.613], [2.554, 0.003, -3.613], [5.11, 2.553, -3.608], [5.109, 0.002, -3.609], [2.555, 3.832, -2.71], [2.555, 1.278, -2.71], [5.11, 3.832, -2.71], [5.11, 1.278, -2.71], [3.832, 1.278, -1.807], [3.832, 3.832, -1.807], [1.278, 1.278, -1.807], [1.278, 3.832, -1.807], [3.832, 2.555, -0.903], [3.832, 5.11, -0.903], [1.278, 2.555, -0.903], [1.278, 5.11, -0.903], [0.0, 0.0, 0.0], [0.0, 2.555, 0.0], [2.555, 0.0, 0.0], [2.555, 2.555, 0.0], [0.0, 1.278, 0.903], [0.0, 3.832, 0.903], [2.555, 1.278, 0.903], [2.555, 3.832, 0.903], [1.278, 3.832, 1.807], [1.278, 1.278, 1.807], [3.832, 3.832, 1.807], [3.832, 1.278, 1.807], [1.278, 5.11, 2.71], [1.278, 2.555, 2.71], [3.832, 5.11, 2.71], [3.832, 2.555, 2.71], [2.552, 2.555, 3.612], [2.554, 0.0, 3.609], [0.004, 2.556, 3.612], [0.003, 0.0, 3.609], [2.552, 1.272, 4.508], [0.003, 3.839, 4.508], [2.551, 3.838, 4.508], [0.003, 1.272, 4.508], [3.834, 3.845, 5.408], [3.834, 1.268, 5.409], [1.279, 1.266, 5.411], [1.278, 3.846, 5.412], [3.835, 2.557, 6.275], [1.279, 2.555, 6.285], [3.834, 0.0, 6.315], [1.279, 5.111, 6.337], [2.542, 2.554, 7.18], [0.02, 2.555, 7.18], [0.01, 5.111, 7.274], [2.551, 0.001, 7.274], [2.598, 3.816, 8.105], [5.075, 1.296, 8.104], [2.598, 1.295, 8.104], [5.074, 3.815, 8.107], [3.835, 3.449, 8.756], [3.835, 1.654, 8.761], [1.278, 2.553, 9.816], [3.836, 0.011, 11.021], [1.281, 0.012, 12.949], [3.831, 2.56, 13.021], [1.272, 2.564, 15.482], [3.833, 0.008, 15.489], [1.279, 0.009, 17.811], [3.832, 2.566, 17.84], [1.279, 2.564, 20.168], [3.838, 0.008, 20.172]]}, "structure_relaxed_in_r2scan": {"lattice_angstrom": [[5.11, 0.0, 0.0], [0.0, 5.11, 0.0], [-1.266, 1.278, 35.864]], "species": ["Pb", "Pb", "Pb", "La", "B", "B", "N", "N", "N", "N", "B", "B", "B", "B", "N", "N", "N", "N", "B", "B", "B", "B", "N", "N", "N", "N", "B", "B", "B", "B", "N", "N", "N", "N", "B", "B", "B", "B", "N", "N", "N", "N", "B", "B", "B", "B", "N", "N", "N", "N", "B", "B", "B", "B", "N", "N", "N", "N", "B", "B", "B", "B", "N", "N", "N", "N", "B", "B", "B", "B", "N", "N", "N", "N", "B", "B", "B", "B", "N", "N", "N", "N", "B", "B", "La", "Pb", "Pb", "Pb", "La", "Pb", "Pb", "Pb", "La", "Pb"], "cartesian_positions_angstrom": [[2.554, 3.834, -13.091], [5.11, 1.274, -13.067], [5.108, 3.827, -11.14], [2.552, 1.277, -9.779], [3.484, 3.832, -8.745], [1.618, 3.832, -8.745], [1.276, 5.077, -8.129], [3.831, 2.587, -8.129], [3.829, 5.076, -8.129], [1.274, 2.587, -8.129], [-0.002, 0.005, -7.259], [-0.002, 2.552, -7.258], [2.552, 0.015, -7.184], [2.553, 2.541, -7.185], [5.109, 1.279, -6.342], [5.111, 3.834, -6.319], [2.552, 1.278, -6.309], [2.556, 3.833, -6.283], [1.262, 1.278, -5.414], [3.843, 1.276, -5.416], [3.845, 3.832, -5.41], [1.267, 3.834, -5.41], [1.276, 2.554, -4.513], [1.273, 0.003, -4.512], [3.837, 2.551, -4.514], [3.834, 0.002, -4.512], [2.557, 2.553, -3.612], [2.553, 0.002, -3.612], [5.112, 2.554, -3.609], [5.109, 0.001, -3.609], [2.555, 3.832, -2.71], [2.555, 1.278, -2.71], [5.11, 3.832, -2.71], [5.11, 1.278, -2.71], [3.832, 1.278, -1.807], [3.832, 3.832, -1.807], [1.278, 1.278, -1.807], [1.278, 3.832, -1.807], [3.832, 2.555, -0.903], [3.832, 5.11, -0.903], [1.278, 2.555, -0.903], [1.278, 5.11, -0.903], [0.0, 0.0, 0.0], [0.0, 2.555, 0.0], [2.555, 0.0, 0.0], [2.555, 2.555, 0.0], [0.0, 1.278, 0.903], [0.0, 3.832, 0.903], [2.555, 1.278, 0.903], [2.555, 3.832, 0.903], [1.278, 3.832, 1.807], [1.278, 1.278, 1.807], [3.832, 3.832, 1.807], [3.832, 1.278, 1.807], [1.278, 5.11, 2.71], [1.278, 2.555, 2.71], [3.832, 5.11, 2.71], [3.832, 2.555, 2.71], [2.554, 2.554, 3.613], [2.553, -0.001, 3.608], [0.001, 2.555, 3.612], [0.002, -0.0, 3.608], [2.553, 1.272, 4.513], [-0.001, 3.836, 4.511], [2.551, 3.835, 4.511], [0.002, 1.274, 4.513], [3.83, 3.842, 5.407], [3.832, 1.265, 5.408], [1.278, 1.264, 5.415], [1.275, 3.845, 5.412], [3.83, 2.554, 6.278], [1.276, 2.556, 6.308], [3.83, -0.002, 6.315], [1.275, 5.109, 6.342], [2.54, 2.552, 7.179], [0.011, 2.553, 7.179], [-0.001, 5.109, 7.256], [2.552, -0.002, 7.256], [2.586, 3.829, 8.125], [5.073, 1.278, 8.125], [2.587, 1.278, 8.125], [5.074, 3.83, 8.125], [3.83, 3.486, 8.742], [3.83, 1.619, 8.745], [1.275, 2.553, 9.775], [3.844, -0.004, 11.118], [1.288, -0.005, 13.047], [3.843, 2.552, 13.071], [1.289, 2.555, 15.621], [3.843, 0.0, 15.549], [1.288, 0.0, 17.919], [3.844, 2.555, 17.912], [1.288, 2.556, 20.21], [3.843, 0.0, 20.28]]}}], "notes_on_the_results": {"notes": ["the search could add or remove atoms at the chemical potentials given, as if from a reservoir, and the interface energy includes what that gained; had the two crystals been their only source, with pure elements left over, the same cells would give 3.43 J/m², or less if those elements reacted in turn"]}, "run_times": ["structure search with the learned potential PET-MAD (94 atoms): 501 s on 16 vCPUs (Intel Xeon).", "r²SCAN relaxation in our DFT code (94 atoms): 322 s on 16 vCPUs (Intel Xeon).", "r²SCAN single point in our DFT code (94 atoms): 283 s on 16 vCPUs (Intel Xeon)."]}